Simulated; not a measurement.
{"formula": "Rh6Sn4B", "space_group": "P6_3/mmc", "property": "surface energy and work function", "of": {"face": "(0 0 0 1)", "termination": "half a plane of Sn, with 3 Rh at 2.15 Å beneath it as cut"}, "method": {"name": "r²SCAN on a slab", "program": "dft", "known_error": "In our r²SCAN tests, work functions were 0.2 eV too low on average and up to 0.7 (37 faces of 16 crystals), and five elements' mean surface energies within 21% of measurement; compounds' are untested."}, "notes": ["The surface stress is rough: in our test on one face of a metal, it went from 0.8 to 1.9 N/m with the mesh and the thickness.", "The cut leaves half of one plane on each side, and a face that ends in a whole plane can have very different values.", "The cut breaks 22.0 Rh–Sn (2.69 to 2.70 Å) and 3.7 Sn–Sn (3.24 Å) bonds per nm², for the two new faces together.", "The slab is bare and stoichiometric. A learned potential (PET-OMat) chose its cut and starting positions, from which r²SCAN relaxed it. A reconstruction may have been missed, and no other thickness was tried.", "The values leave out spin–orbit coupling."], "values": {"surface_energy_J_per_m2": 1.46, "work_function_eV": 4.65, "tensile_surface_stress_averaged_over_directions_N_per_m": 1.1, "outer_atoms_move_out_from_slab_middle_A": {"Sn": -0.06}}, "structure": {"cell": {"a": 5.614, "c": 13.752}, "sites": [["Rh", "12k", 0.1679, 0.3358, 0.0936], ["Sn", "2b", 0, 0, 0.25], ["Sn", "2c", "1/3", "2/3", 0.25], ["Sn", "4f", "1/3", "2/3", 0.5759], ["B", "2a", 0, 0, 0]], "relaxed_in": "r²SCAN", "starting_structure": "a measured one from the Crystallography Open Database", "slab": {"atoms": 44, "thickness_A": 13.8, "surface_cell": {"a": 5.61, "b": 9.72, "gamma": 90.0}}}, "ground_state": {"method": "r²SCAN", "program": "dft", "energy_above_hull_meV_per_atom": 0, "magnetic_order": "none"}, "notes_on_the_results": {"notes": ["Another cut of this face gives 1.55 J/m², as the mean of its two sides."]}, "run_times": {"this_property": ["The learned potential PET-OMat, first guess at the structure, which DFT may not use (22 atoms): 8 s on 4 vCPUs (Intel Xeon).", "The learned potential PET-OMat, screening and relaxations of candidate slabs, 4 runs: from 58 s (at most 112 atoms, 1 face) to 4.8 min (at most 112 atoms, 11 faces) on 16 vCPUs (AMD EPYC), summing to 8.9 min.", "r²SCAN relaxation in a fixed cell, 5 runs (cell with vacuum): from 20 s (22 atoms, 49 k-points, 5 steps) to 3.7 min (66 atoms, 21 k-points, 5 steps) on 16 vCPUs (AMD EPYC), summing to 9.8 min.", "r²SCAN single point, 9 runs: from 16 s (22 atoms, 500 k-points) to 5.2 min (66 atoms, 40 k-points, cell with vacuum) on 16 vCPUs (AMD EPYC), summing to 17 min.", "Together these used 9.5 vCPU-hours.", "These runs were for 5 cuts of its faces together."]}}